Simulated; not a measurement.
{"formula": "Y2Cu5Ga3", "space_group": "Ibam", "property": "orbital make-up of the electronic states", "method": {"name": "r²SCAN, with Löwdin's projections of the states", "program": "our DFT code", "known_error": "In our tests on 61 crystals, our DFT code and VASP agreed within 0.05 eV on a centre and 1 point on a share nine times in ten, but another choice of orbitals often changes a share by 10 to 60% of itself, and typically moves a centre by 0.1 eV, or by 0.3 for an early metal's d and 0.7 for a metal's p."}, "notes": ["Our DFT code projects the states on free atoms' orbitals, made orthogonal by Löwdin's method, and our own script averages over energy, so counts and shares are approximate.", "A shell's centre is the mean energy of the middle 80% of its filled states, over all its element's atoms, and its marks are the means around their 10% and 90% points. Its count includes its share of the bonds, so a formally empty shell has one too.", "Energies are from the Fermi level, and states are counted down to −12 eV, or −17 for Y 4d, Ga 4s and Ga 4p. A shell may have gaps between its marks, so its centre is a mean and needn't be a level. Weight in a distant band can pull a mark far out, and the centre too.", "Densities of states are of both spins, and are converged to about 5%, except beside narrow peaks and in dips. Those at the Fermi level are averaged over about 0.1 eV, so beside a steep edge they take in its tail.", "The rest of the states lies in shells that aren't named, such as most elements' outer s, or in no orbital, as between the atoms. Most metals' empty p shells aren't projected on, so their neighbours' counts and shares take in part of that weight.", "The d shell of Y is wide enough to take in part of the neighbours' states, so its weight in the filled states and at the Fermi level can be too high."], "structure": {"cell": {"a": 10.027, "b": 11.451, "c": 5.767}, "sites": [["Y", "8j", 0.2409, 0.1251, 0], ["Cu", "4a", 0, 0, 0.25], ["Cu", "8g", 0, 0.2625, 0.25], ["Cu", "8j", 0.1412, 0.3798, 0], ["Ga", "4b", 0.5, 0, 0.25], ["Ga", "8j", 0.1229, 0.8684, 0]], "relaxed_in": "r²SCAN", "starting_structure": "a calculated one from the Alexandria database"}, "values": {"filled_shells": {"Y 4d": {"electrons_per_atom": 2.1, "centre_eV": -2.31, "lower_mark_eV": -6.5, "upper_mark_eV": -0.2}, "Cu 3d": {"electrons_per_atom": 9.7, "centre_eV": -3.26, "lower_mark_eV": -4.1, "upper_mark_eV": -2.3}, "Ga 4s": {"electrons_per_atom": 1.3, "centre_eV": -6.72, "lower_mark_eV": -8.9, "upper_mark_eV": -1.8}, "Ga 4p": {"electrons_per_atom": 2.7, "centre_eV": -2.74, "lower_mark_eV": -5.8, "upper_mark_eV": -0.4}}, "states_at_the_fermi_level_per_eV_per_atom": 0.49, "mean_states_per_eV_per_atom_in_ranges_from_the_fermi_level": {"−1.5 to 0 eV": 0.52, "−0.3 to 0 eV": 0.54, "0 to 0.3 eV": 0.5, "0 to 1.5 eV": 0.39}, "shares_at_the_fermi_level_percent": {"Y 4d": 36, "Ga 4p": 35, "Cu 3d": 13, "Ga 4s": 3, "the rest": 14}, "states_at_the_fermi_level_per_eV_per_atom_of_its_element": {"Y 4d": 0.87, "Cu 3d": 0.13, "Ga 4s": 0.046, "Ga 4p": 0.57}}, "ground_state": {"method": "r²SCAN", "program": "our DFT code", "energy_above_hull_meV_per_atom": 46, "magnetic_order": "none"}, "notes_on_the_results": {"notes": ["Within 1.5 eV of the Fermi level the density of states, per eV and atom and averaged over about 0.1 eV, is highest (0.57) at −0.35 eV. Within 1.5 eV of the Fermi level it is lowest (0.30) at the upper end of that range."]}, "run_times": {"this_property": ["Our DFT code, r²SCAN single point with density of states (20 atoms, 7×7×7 k-mesh, 13×13×13 k-mesh for the density of states): 4.2 min on 16 vCPUs (Intel Xeon)."]}}